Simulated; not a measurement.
{"formula": "Ta3B2As", "space_group": "P6_3/mmc", "property": "plasma frequency and Fermi velocity", "method": {"name": "r²SCAN", "program": "The DFT code and BoltzTraP2 26.3.1", "known_error": "In our tests on 28 metals, its plasma frequencies missed the measured ones by 13% in the median and were mostly too high, most of all in the magnets Fe and FeSn, at 1.7 and 2.6 times the measured."}, "notes": ["BoltzTraP2 interpolated the bands from 300 irreducible k-points. The sums over the Fermi surface are at 300 K, without spin–orbit coupling. The plasma frequency is Drude's, unscreened. All electrons are taken to have one mean free path λ, which isn't calculated. Correlations that make electrons heavier are left out."], "values": {"plasma_frequency_eV": 2.72, "rms_fermi_velocity_1e5_m_per_s": 4.56, "resistivity_times_mean_free_path_1e-16_ohm_m2": 32.4, "lowest_plasma_frequency_eV": 2.19, "highest_plasma_frequency_eV": 3.55, "resistivity_times_mean_free_path_along_best_axis_1e-16_ohm_m2": 19.6, "resistivity_times_mean_free_path_along_worst_axis_1e-16_ohm_m2": 48.0}, "structure": {"cell": {"a": 3.344, "c": 17.102}, "sites": [["Ta", "2a", 0, 0, 0], ["Ta", "4f", "1/3", "2/3", 0.144], ["B", "4f", "1/3", "2/3", 0.5762], ["As", "2b", 0, 0, 0.25]], "relaxed_in": "r²SCAN", "starting_structure": "a calculated one from the Open Quantum Materials Database"}, "ground_state": {"method": "r²SCAN", "program": "dft", "energy_above_hull_meV_per_atom": 66, "magnetic_order": "none"}, "notes_on_the_results": {"notes": ["The plasma frequency is 2.19 eV in the ab plane and 3.55 along c, with a root mean square of 2.72. On their own k-mesh, these sums have 0.19 states per eV and atom at the Fermi level.", "The resistivity times λ is 48.0 × 10⁻¹⁶ Ω m² in the ab plane and 19.6 along c, with a harmonic mean of 32.4."]}, "run_times": {"this_property": ["r²SCAN single point with band energies (12 atoms, 432 k-points, bands at 48 k-points): 19 s on 4 vCPUs (AMD EPYC).", "r²SCAN single point with band energies, 4 runs (12 atoms, 432 k-points): from 8 s (bands at 132 k-points) to 18 s (bands at 320 k-points) on 16 vCPUs (AMD EPYC), summing to 51 s.", "BoltzTraP2, band interpolation and Boltzmann transport, 3 runs (12 atoms): from 4 s (9 bands, 48 irreducible k-points) to 6 s (9 bands, 300 irreducible k-points) on 4 vCPUs (AMD EPYC), summing to 15 s.", "Together these used 16 vCPU-minutes."]}}